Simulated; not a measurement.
{"formula": "Cu2SiTe2Se", "space_group": "Cmc2_1", "property": "phonon spectrum", "method": {"name": "harmonic phonons by finite displacements in r²SCAN", "program": "The DFT code for the forces and phonopy 4.13 for the interpolation, with our own scripts for the force constants and sums", "known_error": "In our tests of r²SCAN on insulators without moments, the highest optical frequency at Γ, without any longitudinal shift, was typically 1.3% from the measured one (91 crystals) and the entropy at 298 K 1.2% (62), with nine in ten within about 6 and 4%, but one soft polar mode was 30% too low."}, "notes": ["The force constants are from frozen waves at 6 distinct wavevectors, on a superlattice that is at least 13 Å across.", "The LO–TO splitting is from Born charges and ε∞ found by perturbation theory with r²SCAN.", "The optical frequencies at Γ are without the shift of the longitudinal modes.", "The sums over the modes are given whether or not the crystal survives to each temperature, and leave out anharmonicity and thermal expansion.", "An instability between the calculated wavevectors could be missed, as could a weak one to a uniform strain.", "The Debye temperature is that of a Debye spectrum with the same mean frequency, and can lie far from the usual one, which rests on the sound waves.", "The dispersion's lines are in the reciprocal axes of the conventional cell, and run from Γ up to the wave that doubles the primitive cell. A point with * is interpolated, which is least sure for the lowest branches, and can make a real mode imaginary. At ζ = 0 the longitudinal modes have their shift for that direction.", "Wavevectors q are in the reciprocal axes of the conventional cell.", "The values leave out spin–orbit coupling.", "The remaining notes are on the crystal's structure and ground state.", "r²SCAN puts Cu's and Ag's filled d levels too high, so such a compound's gap is typically 0.6 to 1.1 eV too narrow, and can close."], "values": {"has_imaginary_modes": false, "highest_frequency_cm-1": 379, "optical_frequencies_at_gamma_cm-1": [44, 49, 65, 67, 79, 83, 85, 90, 93, 112, 126, 126, 144, 144, 145, 147, 152, 161, 164, 169, 170, 173, 175, 178, 179, 184, 186, 268, 302, 341, 351, 360, 364], "highest_longitudinal_frequency_at_gamma_cm-1": 371, "frequencies_at_zone_boundary_cm-1": {"q = (0, 0, 1/2)": [38, 38, 38, 38, 52, 52, 69, 69, 88, 88, 89, 89, 114, 114, 135, 135, 148, 148, 150, 150, 168, 168, 171, 171, 172, 172, 177, 177, 182, 182, 293, 293, 358, 358, 366, 366], "q = (1/2, 1/2, 0)": [44, 45, 49, 53, 56, 61, 67, 72, 78, 81, 95, 97, 102, 111, 130, 136, 140, 148, 156, 159, 161, 163, 167, 168, 172, 172, 176, 179, 186, 186, 269, 291, 346, 361, 365, 379], "q = (1, 0, 0)": [45, 48, 53, 55, 59, 61, 63, 70, 74, 90, 93, 97, 98, 110, 126, 133, 148, 156, 156, 159, 160, 162, 165, 166, 168, 172, 178, 181, 182, 188, 268, 289, 348, 362, 365, 375], "q = (1/2, 1/2, 1/2)": [52, 52, 57, 57, 61, 61, 70, 70, 72, 72, 88, 88, 119, 119, 128, 128, 143, 143, 159, 159, 163, 163, 170, 170, 174, 174, 176, 176, 182, 182, 285, 285, 360, 360, 374, 374], "q = (1, 0, 1/2)": [54, 54, 55, 55, 63, 63, 71, 71, 72, 72, 87, 87, 118, 118, 125, 125, 148, 148, 161, 161, 162, 162, 169, 169, 171, 171, 178, 178, 182, 182, 285, 285, 361, 361, 373, 373]}, "dispersion_cm-1": {"(ζ, 0, 0)": {"ζ = 0": [0, 0, 0, 44, 49, 65, 67, 79, 83, 85, 90, 93, 112, 126, 126, 144, 145, 145, 147, 152, 161, 164, 169, 170, 173, 175, 178, 179, 185, 186, 268, 302, 341, 351, 364, 371], "ζ = 1/2*": [29, 31, 50, 59, 59, 63, 65, 66, 78, 79, 83, 93, 111, 120, 129, 136, 147, 149, 150, 157, 161, 166, 166, 168, 170, 174, 178, 181, 183, 187, 268, 295, 344, 356, 365, 373], "ζ = 1": [45, 48, 53, 55, 59, 61, 63, 70, 74, 90, 93, 97, 98, 110, 126, 133, 148, 156, 156, 159, 160, 162, 165, 166, 168, 172, 178, 181, 182, 188, 268, 289, 348, 362, 365, 375]}, "(0, ζ, 0)": {"ζ = 0": [0, 0, 0, 44, 49, 65, 67, 79, 83, 85, 90, 93, 112, 126, 126, 144, 145, 145, 147, 152, 162, 164, 170, 171, 173, 175, 178, 179, 184, 186, 268, 305, 341, 360, 362, 364], "ζ = 1/2*": [38, 46, 48, 56, 56, 62, 65, 68, 73, 86, 92, 98, 110, 118, 118, 139, 140, 148, 158, 158, 160, 166, 168, 169, 169, 172, 176, 180, 184, 187, 269, 291, 347, 362, 364, 379], "ζ = 1": [45, 48, 53, 55, 59, 61, 63, 70, 74, 90, 93, 97, 98, 110, 126, 133, 148, 156, 156, 159, 160, 162, 165, 166, 168, 172, 178, 181, 182, 188, 268, 289, 348, 362, 365, 375]}, "(0, 0, ζ)": {"ζ = 0": [0, 0, 0, 44, 49, 65, 67, 79, 83, 85, 90, 93, 112, 126, 126, 144, 145, 145, 147, 152, 161, 165, 169, 170, 174, 175, 178, 180, 184, 186, 287, 302, 341, 351, 360, 364], "ζ = 1/4*": [22, 24, 43, 47, 54, 59, 60, 77, 83, 85, 88, 89, 103, 130, 132, 139, 145, 148, 149, 151, 164, 166, 168, 169, 174, 174, 178, 179, 183, 184, 288, 299, 349, 355, 363, 365], "ζ = 1/2": [38, 38, 38, 38, 52, 52, 69, 69, 88, 88, 89, 89, 114, 114, 135, 135, 148, 148, 150, 150, 168, 168, 171, 171, 172, 172, 177, 177, 182, 182, 293, 293, 358, 358, 366, 366]}}, "density_of_states": {"bin_width_cm-1": 20, "percent_of_modes": [0, 1, 12, 12, 7, 4, 8, 10, 22, 6, 0, 0, 0, 2, 4, 0, 0, 4, 7]}, "mean_frequency_cm-1": 156, "mean_frequency_by_element_cm-1": {"Cu": 125, "Si": 303, "Te": 119, "Se": 147}, "debye_temperature_of_the_mean_frequency_K": 300, "widest_gap_cm-1": 80, "branch_groups": [{"branches": 30, "range_cm-1": [0, 188], "kinetic_energy_percent": {"Cu": 40, "Te": 39, "Se": 18}}, {"branches": 2, "range_cm-1": [268, 305], "kinetic_energy_percent": {"Si": 81, "Se": 14}}, {"branches": 4, "range_cm-1": [341, 379], "kinetic_energy_percent": {"Si": 88}}], "zero_point_energy_meV_per_atom": 29.1, "vibrational_free_energy_meV_per_atom": {"50 K": 28, "100 K": 23, "200 K": 0, "298 K": -33, "600 K": -179, "1000 K": -431}, "vibrational_entropy_J_per_K_mol_atoms": {"50 K": 5.4, "100 K": 14.5, "200 K": 28.1, "298 K": 37.2, "600 K": 54.1, "1000 K": 66.7}, "isochoric_heat_capacity_J_per_K_mol_atoms": {"50 K": 9.2, "100 K": 16.8, "200 K": 22.0, "298 K": 23.5, "600 K": 24.6, "1000 K": 24.8}, "isochoric_specific_heat_at_298_K_J_per_g_K": 0.288, "mean_on_site_force_constant_N_per_m": {"Cu": 67, "Si": 167, "Te": 139, "Se": 120}, "rms_displacement_along_one_axis_at_298_K_Å": {"Cu": 0.125, "Si": 0.097, "Te": 0.1, "Se": 0.097}, "rms_displacement_along_one_axis_at_0_K_Å": {"Cu": 0.052, "Si": 0.051, "Te": 0.039, "Se": 0.043}, "rms_displacement_by_axis_at_298_K_Å": {"Cu": {"a": 0.127, "b": 0.127, "c": 0.122}, "Si": {"a": 0.095, "b": 0.097, "c": 0.098}, "Te": {"a": 0.095, "b": 0.103, "c": 0.102}, "Se": {"a": 0.102, "b": 0.093, "c": 0.095}}}, "structure": {"cell": {"a": 12.328, "b": 7.022, "c": 6.695}, "sites": [["Cu", "8b", 0.1559, 0.1746, 0], ["Si", "4a", 0, 0.3454, 0.4967], ["Te", "8b", 0.1651, 0.1727, 0.3803], ["Se", "4a", 0, 0.34, 0.8654]], "relaxed_in": "r²SCAN", "starting_structure": "a calculated one from the Alexandria database"}, "ground_state": {"method": "r²SCAN", "program": "dft", "energy_above_hull_meV_per_atom": 65, "magnetic_order": "none"}, "notes_on_the_results": {"notes": ["The zone's boundary is listed only where a wave doubles the cell. The softest mode there has 52% of its kinetic energy on Te, 33% on Cu and 12% on Se, and moves the atoms mostly along a. Cu moves furthest."]}, "run_times": {"this_property": ["r²SCAN single point (12 atoms, 6×6×6 k-mesh): 47 s on 4 vCPUs (AMD EPYC).", "r²SCAN single point, 86 runs: from 20 s (12 atoms, 6×6×6 k-mesh) to 1.7 min (24 atoms, 108 k-points) on 16 vCPUs (AMD EPYC), summing to 81 min.", "r²SCAN DFPT permittivity and Born charges with their ground state (12 atoms, 128 k-points, further k-points of its own for the field's response): 1.8 min on 16 vCPUs (AMD EPYC).", "phonopy, phonon spectrum and thermal properties from given force constants (12 atoms): 3 s on 4 vCPUs (AMD EPYC).", "phonopy, phonon density of states from given force constants (12 atoms): 3 s on 4 vCPUs (AMD EPYC).", "phonopy, phonon dispersion from given force constants (12 atoms): 2 s on 4 vCPUs (AMD EPYC).", "Together these used 22 vCPU-hours."]}}